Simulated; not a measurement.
{"formula": "K3Nb2AsSe11", "space_group": "Cc", "property": "relaxed structure and ground state", "method": {"name": "RPBE", "program": "dft", "in_general": "The crystal is relaxed with density functional theory in a plane-wave PAW code, using RPBE, a GGA functional, with spin. DFT starts from a learned potential's guess (PET-MAD or PET-OMat) where that lies near the starting structure, and from the starting structure too where the guess goes far. A few collinear magnetic orders are tried wherever a moment survives, and the relaxation keeps the starting symmetry unless such an order lowers it. All this is at 0 K, for perfectly ordered crystals, without zero-point energy, spin–orbit coupling, a Hubbard U or long-range dispersion forces."}, "values": {"volume_Å3_per_atom": 33.93, "density_g_per_cm3": 3.59, "formation_energy_eV_per_atom": -0.698, "band_gap_eV": 1.29, "least_direct_gap_eV": 1.34, "magnetic_order": "none"}, "structure": {"cell": {"a": 15.733, "b": 14.088, "c": 10.509, "beta": 97.85}, "sites": [["K", "4a", 0, 0.0715, 0], ["K", "4a", 0.1257, 0.4078, 0.7522], ["K", "4a", 0.2485, 0.0638, 0.6356], ["Nb", "4a", 0.2041, 0.2272, 0.2687], ["Nb", "4a", 0.3946, 0.2949, 0.0976], ["As", "4a", 0.4655, 0.1512, 0.8383], ["Se", "4a", 0.0381, 0.1644, 0.6799], ["Se", "4a", 0.1058, 0.2946, 0.0704], ["Se", "4a", 0.1202, 0.3496, 0.4085], ["Se", "4a", 0.1393, 0.0827, 0.3244], ["Se", "4a", 0.2249, 0.1986, 0.0258], ["Se", "4a", 0.3094, 0.4497, 0.0265], ["Se", "4a", 0.3084, 0.3993, 0.2425], ["Se", "4a", 0.3192, 0.2586, 0.4725], ["Se", "4a", 0.3702, 0.1734, 0.3001], ["Se", "4a", 0.4072, 0.3079, 0.8488], ["Se", "4a", 0.4143, 0.1067, 0.042]], "relaxed_in": "RPBE", "starting_structure": "a measured one from the Crystallography Open Database", "before_relaxation": {"space_group": "Cc", "cell": {"a": 14.944, "b": 12.916, "c": 9.945, "beta": 100.48}, "sites": [["K", "4a", 0, 0.0692, 0], ["K", "4a", 0.1208, 0.4221, 0.7505], ["K", "4a", 0.2489, 0.078, 0.6702], ["Nb", "4a", 0.2021, 0.2239, 0.2709], ["Nb", "4a", 0.3884, 0.2899, 0.0876], ["As", "4a", 0.4673, 0.15, 0.8173], ["Se", "4a", 0.0402, 0.171, 0.6713], ["Se", "4a", 0.091, 0.3084, 0.0701], ["Se", "4a", 0.1225, 0.3463, 0.427], ["Se", "4a", 0.1291, 0.0753, 0.3299], ["Se", "4a", 0.2063, 0.2005, 0.0109], ["Se", "4a", 0.3021, 0.4624, 0.0239], ["Se", "4a", 0.3104, 0.4042, 0.2477], ["Se", "4a", 0.3349, 0.2446, 0.4818], ["Se", "4a", 0.3718, 0.1534, 0.2936], ["Se", "4a", 0.3966, 0.3143, 0.8261], ["Se", "4a", 0.4023, 0.0913, 0.0114]]}}, "measured": ["Measured at an unlisted temperature: a = 14.944 Å, b = 12.916 Å, c = 9.945 Å and β = 100.48° (Do and Kanatzidis, Journal of Alloys and Compounds 381, 41, 2004; COD 1536467). The relaxed volume is 22.2% larger. In the measured cell, the relaxed fractional coordinates put the farthest atom 0.41 Å from its measured place. One K atom's nearest As in the measured crystal lies at 3.45 Å, and in the relaxed one those two lie 3.97 Å apart. One K atom's 10 nearest Se in the measured crystal lie at a mean of 3.62 Å, and in the relaxed one the same atoms lie at a mean of 3.99 Å. Either the calculation or the measurement may be at fault, since published coordinates are often much less sure than the cell."], "notes_on_the_results": {"notes": ["Relaxed K₃Nb₂AsSe₁₁: space group Cc, 34 atoms in the primitive cell, 33.93 Å³ per atom, 3.59 g/cm³", "Neighbours: K1 has 9 Se at 3.50 to 3.94 Å [1 more Se at 4.22 Å]. K2 has 9 Se at 3.69 to 4.28 Å [1 more Se at 4.46 Å]. K3 has 7 Se at 3.48 to 4.11 Å and 1 As at 3.97 Å [3 more Se at 4.51 to 4.64 Å]. Nb1 and Nb2 have 7 Se at 2.38 to 3.00 Å [distorted NbSe₇ pentagonal bipyramid]. As has 3 Se (1 at 2.40, 1 at 2.44 and 1 at 2.47 Å) and 1 K at 3.97 Å. Se1 and Se4 have 1 Nb at 2.38 Å and 4 K at 3.48 to 3.83 Å. Se2, Se6 and Se8 have 1 Se at 2.38 to 2.41 Å, 1 Nb at 2.60 to 2.65 Å (Se–Se–Nb 63 to 64°) and 2 K at 3.50 to 3.84 Å. Se3 and Se11 have 1 As at 2.44 to 2.47 Å, 1 Nb at 2.72 to 2.74 Å (As–Se–Nb 90 to 112°) and 2 K at 3.69 to 3.80 Å. Se5 has 1 Se at 2.41 Å, 2 Nb at 2.65 and 3.00 Å and 3 K (1 at 3.87, 1 at 3.94 and 1 at 4.26 Å). Se7 has 1 Se at 2.38 Å, 2 Nb at 2.62 and 2.96 Å and 2 K at 3.79 and 3.97 Å. Se9 has 1 Se at 2.40 Å, 2 Nb at 2.70 and 2.80 Å and 2 K at 4.11 and 4.28 Å. Se10 has 1 As at 2.40 Å and 1 Nb at 2.66 Å (As–Se–Nb 94°). The shortest Nb–Nb distance is 3.82 Å.", "DFT ends in this structure from a learned potential's guess, which lay near the starting structure.", "Formation energy: −0.698 eV per atom, from bcc K (space group Im-3m), bcc Nb (space group Im-3m), grey As (space group R-3m) and trigonal Se (space group P3_121).", "Magnetism: no moments survive from a start with parallel spins.", "Band gap (RPBE): 1.29 eV, indirect, from the zone-boundary point k = (1, 0, 0) to a point near k = (0.9, 0.02, −0.53). At their nearest, the two edges' k-points lie 0.28 Å⁻¹ apart. The least direct gap is 1.34 eV, at a point near k = (0.83, 0, −0.5). Here k is in the reciprocal axes of the conventional cell."]}, "run_times": {"this_calculation": ["The learned potential PET-MAD, first guess at the structure, which DFT may not use (34 atoms): 11 s on 4 vCPUs (AMD EPYC).", "RPBE single point (34 atoms, 12 k-points, spin-polarised): 26 s on 16 vCPUs (AMD EPYC).", "RPBE relaxation, 3 runs (34 atoms): from 30 s (36 k-points, 2 steps) to 55 s (12 k-points, 9 steps) on 16 vCPUs (AMD EPYC), summing to 2.0 min.", "RPBE single point with band energies, 3 runs (34 atoms, 12 k-points): from 32 s (bands at 31 k-points) to 44 s (bands at 30 k-points) on 16 vCPUs (AMD EPYC), summing to 1.9 min.", "Together these used 70 vCPU-minutes."]}}